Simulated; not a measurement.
{"formula": "Sr2PdO4", "space_group": "Pbam", "property": "elastic stiffness", "method": {"name": "r²SCAN, from the stresses under strains of about 1% with the atoms relaxed, at 0 K", "program": "dft", "known_error": "In our tests of r²SCAN on semiconductors and insulators without moments, the bulk modulus was typically 6% from the measured one (167 crystals), and the shear modulus 4%, mostly too high (57)."}, "notes": ["The constants are the independent ones, in Voigt's notation, with x along a and y in the plane of a and b.", "The first three moduli are a polycrystal's, as Hill's means of Reuss's and Voigt's bounds, and they give the sound speeds and the Debye temperature. The hydrostatic bulk modulus is a single crystal's, in the limit of zero pressure. The minimum conductivity is Cahill's estimate of what vibrations alone would carry in the same solid fully disordered, at high temperature, and isn't the crystal's.", "An elastically stable crystal can still have unstable vibrations."], "caution": "The crystal's structure or ground state is in some doubt; see the notes after the results.", "values": {"bulk_modulus_GPa": 105, "shear_modulus_GPa": 51.2, "young_modulus_GPa": 132, "poisson_ratio": 0.29, "elastically_stable": true, "elastic_constants_GPa": {"C11": 157, "C12": 92.6, "C13": 44.6, "C22": 159, "C23": 68.3, "C33": 222, "C44": 49.5, "C55": 55.3, "C66": 51.0}, "density_g_per_cm3": 5.78, "hydrostatic_bulk_modulus_GPa": 105, "bulk_modulus_bounds_GPa": [105, 105], "shear_modulus_bounds_GPa": [49.0, 53.3], "universal_anisotropy_index": 0.45, "bulk_over_shear_modulus": 2.05, "young_moduli_along_x_y_z_GPa": [104, 96.3, 192], "linear_compressibilities_along_x_y_z_per_TPa": [3.9, 2.78, 2.87], "longitudinal_sound_speed_km_per_s": 5.47, "transverse_sound_speed_km_per_s": 2.97, "mean_sound_speed_km_per_s": 3.32, "debye_temperature_K": 408, "minimum_lattice_thermal_conductivity_W_per_m_K": 1.1}, "structure": {"cell": {"a": 6.094, "b": 9.835, "c": 3.312}, "sites": [["Sr", "4g", 0.0792, 0.3188, 0], ["Pd", "2b", 0, 0, 0.5], ["O", "4g", 0.1968, 0.0504, 0], ["O", "4h", 0.1292, 0.8112, 0.5]], "relaxed_in": "r²SCAN", "starting_structure": "a calculated one from the Open Quantum Materials Database"}, "ground_state": {"method": "r²SCAN", "program": "dft", "energy_above_hull_meV_per_atom": 80, "magnetic_order": "none"}, "notes_on_the_results": {"notes": ["The remaining notes are on the crystal's structure and ground state.", "In our tests on compounds of Rh, Ir, Pd, Pt or Au with oxygen or a halogen, so narrow a gap in r²SCAN was typically 45 to 65% narrower than HSE06's, which may itself be too wide."]}, "run_times": {"this_property": ["r²SCAN relaxation in a fixed cell for the elastic constants, 7 runs (14 atoms, 270 k-points): from 13 s (2 steps) to 24 s (5 steps) on 16 vCPUs (AMD EPYC), summing to 2.3 min."]}}